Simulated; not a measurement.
{"formula": "FeNiPt", "space_group": "Cc", "property": "Bader charges", "method": {"name": "r²SCAN, with Bader's analysis of the density", "program": "our DFT code", "known_error": "In our tests on over 100 crystals, our DFT code's and VASP's mean charges of an element differed by 0.01 e in the median, and by about 0.3 e at most, in perchlorates, where our DFT code's match a calculation with all the electrons."}, "notes": ["A Bader charge is not an oxidation state: in a salt it's usually smaller, and in an alloy it also counts how the atoms share the space.", "Our own script averages the atoms' charges, and gives any maximum of the density on a bond between two like atoms of a non-metal or metalloid to those atoms.", "Electrons between the atoms, as in an electride, count as an atom's unless the density has a maximum there.", "The values leave out spin–orbit coupling.", "The remaining notes are on the crystal's structure and ground state.", "r²SCAN puts the magnetic metals Cr, Fe and Co too low in energy beside many of their compounds, so one that has been made can seem unstable, most of all where that element is among its competing phases.", "r²SCAN can give a metal moments that are too large, or that the real one lacks, and can choose the wrong order."], "values": {"mean_charges_e": {"Fe": 0.72, "Ni": 0.08, "Pt": -0.81}, "mean_basin_volumes_Å3": {"Fe": 10.1, "Ni": 11.0, "Pt": 17.4}}, "structure": {"cell": {"a": 7.785, "b": 4.572, "c": 5.207, "beta": 123.77}, "sites": [["Fe", "4a", 0, 0.0996, 0], ["Ni", "4a", 0.172, 0.4046, 0.4979], ["Pt", "4a", 0.3363, 0.0979, 0.9954]], "relaxed_in": "r²SCAN", "starting_structure": "a calculated one from the Alexandria database"}, "ground_state": {"method": "r²SCAN", "program": "our DFT code", "energy_above_hull_meV_per_atom": 81, "magnetic_order": "ferromagnetic"}, "run_times": {"this_property": ["Our DFT code, r²SCAN single point with Bader charges (6 atoms, 1,176 k-points, spin-polarised): 2.1 min on 16 vCPUs (Intel Xeon)."]}}